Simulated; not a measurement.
{"formula": "Ga8As7P", "space_group": "F-43m", "property": "phonon-limited carrier mobility", "of": {"carriers": "holes"}, "method": {"name": "Iterated Boltzmann equation with all phonons and electron–phonon matrix elements in PBEsol at the structure given, dipoles and quadrupoles included, on bands that our own script fitted to HSE06's, with spin–orbit coupling in the bands but not in the permittivities", "program": "ABINIT 10.8.3, and our DFT code for HSE06's bands", "known_error": "It leaves out defects, dopants and two-phonon scattering, and in our tests on ten mobilities it gave 0.7 to 3.2 times the measured value, and typically 1.7 times."}, "notes": ["The mobility is the ordered model's. Order can split the bands' edges, and scattering by disorder is left out, so the disordered alloy's may be several times lower.", "The permittivities are PBEsol's, with its gap widened by 0.96 eV, as much as HSE06 widens it between PBEsol's edges. 1/ε∞ − 1/ε₀, together with the polar phonons' energy, sets how strongly those of long wavelength scatter. The polar phonons that scatter most may lie below the highest. At shorter wavelengths the scattering keeps more of PBEsol's own screening.", "The remaining notes are on the crystal's structure and ground state.", "The gap in r²SCAN is typically 20 to 30% too narrow, by our tests."], "values": {"drift_mobility_300K_cm2_per_V_s": 450, "weighted_mobility_300K_cm2_per_V_s": 220, "diffusion_coefficient_300K_cm2_per_s": 12, "momentum_relaxation_time_300K_fs": 100, "acoustic_branches_share_of_resistance_to_nearest_5_percent": 20, "conductivity_mass_300K_in_electron_masses": 0.4, "density_of_states_mass_of_all_valleys_300K_in_electron_masses": 0.62, "effective_density_of_states_300K_1e19_per_cm3": 1.2, "modelled_seebeck_coefficient_at_1e18_per_cm3_300K_microvolt_per_K": 380, "modelled_highest_power_factor_300K_microwatt_per_cm_K2": 23, "electronic_permittivity": 11.0, "static_permittivity": 13.0, "highest_phonon_energy_meV": 42}, "structure": {"cell": {"a": 11.278}, "sites": [["Ga", "16e", 0.1251, 0.1251, 0.1251], ["Ga", "16e", 0.6227, 0.6227, 0.6227], ["As", "4a", 0, 0, 0], ["As", "24g", -0.0001, 0.25, 0.25], ["P", "4b", 0.5, 0.5, 0.5]], "relaxed_in": "r²SCAN", "starting_structure": "an ordered model of a disordered alloy, made by putting other elements into a structure from the Materials Project or the Crystallography Open Database and relaxing it with the learned potential PET-OMat"}, "ground_state": {"method": "r²SCAN", "program": "our DFT code", "energy_above_hull_meV_per_atom": 3, "magnetic_order": "none"}, "notes_on_the_results": {"notes": ["The holes lie in one valley at Γ. The band nearest the gap holds 94% of the holes, and the next bands hold the rest.", "The Seebeck coefficient and the power factor are from a model with these carriers alone, in which the conductivity is a power of the energy, fitted to the Boltzmann equation's solution. The power factor is the highest within the doping that the model covers, at about 10¹⁹ per cm³. The model leaves out scattering by dopants, screening by their carriers, and phonon drag. In our tests on 19 samples of seven crystals, within the doping that it covers, the model gave 0.3 to 1.4 times the measured Seebeck coefficients, and typically 0.8 times. It gave 1.2 to 6 times four measured power factors. With a third as many wavevectors the power factor is 15% higher. On that mesh the mobility changes the other way, so the difference comes from the model's fitted exponent or the density-of-states mass.", "With PBEsol's own bands (conductivity mass 0.48 mₑ) and electronic permittivity (13.9), the mobility would be about 1.1 times as high. With a third as many wavevectors for the carriers, the mobility is 10% lower, so a finer mesh would probably raise it further."]}, "run_times": {"this_property": ["ABINIT, PBEsol search for band valleys with its ground state (16 atoms, bands with spin–orbit coupling): 2.4 h on 32 vCPUs (AMD EPYC).", "ABINIT, PBEsol DFPT electron–phonon coupling with its ground state and iterative Boltzmann mobilities (16 atoms, 2×2×2 q-mesh, k-meshes up to 36×36×36 near the band edge, bands with spin–orbit coupling): 17 h on 60 vCPUs (AMD EPYC)."]}}